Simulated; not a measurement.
{"formula": "BiIrSe", "space_group": "P2_13", "property": "Seebeck coefficient against doping and temperature", "of": {"carriers": "holes"}, "method": {"name": "Boltzmann equation at a constant relaxation time, on r²SCAN's bands with spin–orbit coupling", "program": "The DFT code and BoltzTraP2 26.3.1", "known_error": "In our tests on 18 doped crystals with gaps under 1 eV in r²SCAN, it missed 76 measured coefficients by 24 μV/K in the median, and nine in ten by under 100."}, "notes": ["BoltzTraP2 interpolated the bands from 259 k-points that symmetry leaves distinct, and misses further points near the edges by about 2 meV.", "Each mass is that of one parabolic band with as many holes and the same conductivity or Seebeck coefficient. Those are of the holes alone, and count the undoped crystal's own among them.", "While one sign of carrier conducts, the coefficient depends on how the relaxation time changes with energy, and not on its length. The second set of values has scattering in proportion to the density of states, which in doped crystals missed measurements by more, nearly always falling short, and sometimes had the wrong sign.", "The highest power factor is sought among the dopings of 10¹⁷ to 10²¹ per cm³ that give the coefficient the carriers' own sign, and leave the Fermi level within 0.5 eV of the gap.", "Doping only moves the Fermi level in the static crystal's bands, which is crude at 10²¹ per cm³. Phonon drag and polarons are left out, and whether the crystal can be so doped or so heated isn't calculated.", "The remaining notes are on the crystal's structure and ground state.", "Without spin–orbit coupling, the gap in r²SCAN of a compound of Pb, Bi or Po can be far wider than the real one, as it is in PbTe and Bi₂Te₃.", "With spin–orbit coupling a gap in r²SCAN is usually too narrow, so it needn't be nearer the real one than the gap without."], "caution": "Some of these results are doubtful; see the notes after them.", "structure": {"cell": {"a": 6.345}, "sites": [["Bi", "4a", 0.3703, 0.3703, 0.3703], ["Ir", "4a", 0.0132, 0.0132, 0.0132], ["Se", "4a", 0.6208, 0.6208, 0.6208]], "relaxed_in": "r²SCAN", "starting_structure": "a calculated one from the Materials Project"}, "values": {"net_doping_per_cm3": [1e+18, 1e+19, 1e+20, 1e+21], "seebeck_coefficient_microvolt_per_K": {"300 K": [527, 331, 153, 42], "600 K": [552, 427, 236, 80], "900 K": [36, 330, 285, 111]}, "seebeck_coefficient_with_scattering_by_density_of_states_microvolt_per_K": {"300 K": [467, 272, 99, -6], "600 K": [471, 359, 170, 19], "900 K": [5, 264, 217, 47]}, "conductivity_over_relaxation_time_1e18_per_ohm_m_s": {"300 K": [0.068, 0.68, 6.4, 42], "600 K": [0.061, 0.55, 5.2, 36], "900 K": [0.37, 0.56, 4.1, 30]}, "undoped_seebeck_coefficient_microvolt_per_K": {"300 K": 98, "600 K": 6, "900 K": -20}, "undoped_seebeck_coefficient_with_scattering_by_density_of_states_microvolt_per_K": {"300 K": -122, "600 K": -83, "900 K": -41}, "undoped_conductivity_over_relaxation_time_1e18_per_ohm_m_s": {"300 K": 1.8e-05, "600 K": 0.026, "900 K": 0.37}, "undoped_carriers_of_each_sign_per_cm3": {"300 K": 140000000000000.0, "600 K": 2.3e+17, "900 K": 4.3e+18}, "fermi_level_below_the_valence_band_top_eV": {"300 K": [-0.09, -0.03, 0.04, 0.21], "600 K": [-0.25, -0.13, 0.0, 0.19], "900 K": [-0.32, -0.25, -0.07, 0.15]}, "conductivity_mass_in_electron_masses": {"300 K": [0.41, 0.42, 0.44, 0.67], "600 K": [0.51, 0.51, 0.54, 0.78], "900 K": [0.66, 0.66, 0.69, 0.93]}, "seebeck_mass_in_electron_masses": {"300 K": [1.3, 1.3, 1.4, 1.4], "600 K": [1.4, 1.4, 1.4, 1.4], "900 K": [1.4, 1.4, 1.4, 1.4]}, "highest_power_factor_over_relaxation_time_1e10_W_per_m_K2_s": {"300 K": 15, "600 K": 34, "900 K": 46}, "doping_at_that_power_factor_per_cm3": {"300 K": 1e+20, "600 K": 3e+20, "900 K": 4e+20}, "seebeck_coefficient_at_that_power_factor_microvolt_per_K": {"300 K": 136, "600 K": 159, "900 K": 177}, "gap_of_these_bands_eV": 0.64}, "ground_state": {"method": "r²SCAN", "program": "dft", "energy_above_hull_meV_per_atom": 0, "magnetic_order": "none"}, "notes_on_the_results": {"notes": ["The undoped crystal's own electrons and holes change the coefficient by 10 μV/K or more up to 10¹⁸ per cm³ at 600 K and up to 10¹⁹ at 900 K, and the second set's often at heavier doping and lower temperature too. Those values hang on the gap, and on giving electrons and holes the same relaxation time. r²SCAN usually makes a gap too narrow. HSE06 gives these bands a gap of 1.00 eV.", "The bands have a gap of 0.64 eV, against a gap of 0.80 eV without spin–orbit coupling.", "Within 0.3 eV of their top, the valence bands have maxima at a point near k = (0.37, 0, 0.33) (12 valleys, with one spin). Here k is in the reciprocal axes of the conventional cell. Valleys with a barrier of under 15 meV between them count as one. Where the coupling parts the spins, a valley that is named for a point may lie beside it.", "The undoped values hang on the gap, and the coefficient above all on the assumption that electrons and holes have the same relaxation time. At 300 and 600 K the two sets disagree even in its sign, so the bands alone don't settle it. At 300 K they hold only for a perfect crystal, since a real one's defects can outnumber so few carriers. At 300 K the coefficient can be tens of μV/K off, since the sums count no state over 18 kT from the Fermi level."]}, "run_times": {"this_property": ["r²SCAN+SOC single point with band energies, 4 runs (12 atoms, 5×5×5 k-mesh): from 15 s (bands at 2 k-points) to 2.0 min (bands at 132 k-points) on 16 vCPUs (AMD EPYC), summing to 4.7 min.", "BoltzTraP2, band interpolation and Boltzmann transport (12 atoms, 20 bands, 259 irreducible k-points): 16 s on 4 vCPUs (AMD EPYC).", "BoltzTraP2, band interpolation and search for valleys (12 atoms, 20 bands, 259 irreducible k-points): 8 s on 4 vCPUs (AMD EPYC).", "Together these used 77 vCPU-minutes."]}}